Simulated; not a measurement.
{"material": "amorphous AlScO₃ on 4H-SiC", "family": "amorphous insulators on GaN and silicon carbide", "design": {"channel": "4H-SiC", "host": "Al", "guest": "Sc", "share": 0.5, "nitrogen": 0}, "what": "one periodic stack of amorphous AlScO₃ and 4H-SiC(0001), with two interfaces", "formula": "Al21Sc21C120H24O75Si120", "method": "Quenched from the melt with the learned potential PET-MAD, and partly relaxed in r²SCAN with the channel's inner planes held. The barriers use this stack's line-up, HSE06 edges for the channel, and dielectric-dependent PBE0 edges for the vibrating glass. The channel is two mirrored halves, whose backs are capped with hydrogen and face each other across a gap.", "check_against_measurements": {"summary": "Barriers for holes were compared with 18 photoemission values from three groups, mostly of simple oxides on GaN. A change of insulator within one group's values was 0.63 eV off, against 1.03 eV for predicting no change, but among the metal oxides alone it was hardly better than predicting no change. Barriers for electrons failed the same check (1.6 eV off, no better than no change), and oxynitrides, the interface's own dipole and the other properties are unchecked.", "properties": {"barrier for holes": {"bar": "missed, with an error in a change of 0.63 eV, where 0.5 was allowed and predicting no change gives 1.03", "least_change_taken_as_resolved": "0.65 eV"}}, "failed": {"barrier for electrons": "an error in a change of 1.63 eV, against a bar of 0.50 and 1.60 for predicting no change"}}, "caveats": ["The hybrid's gaps of these glasses can miss those of real films by about 2 eV either way. Silica's is 9.9 eV against a measured 8.9 (Afanas'ev and Stesmans, 2000), and MgO's barriers on GaN are 2.3 eV for holes and 0.1 for electrons, against a measured 1.2 and 2.8 (Supardan and colleagues, 2019)."], "caution": "Some of these results are doubtful; see the notes after them.", "against_photoemission": "This very pair wasn't compared. In the check's Al₂O₃ on 4H-SiC, the insulator's conduction edge over the channel's valence edge is 0.82 eV below one group's measured value, and the barrier for holes is 0.71 eV above one group's measured value. In the check's Al₂Hf₂O₇ on 4H-SiC, the insulator's conduction edge over the channel's valence edge is 0.24 eV below one group's measured value, and the barrier for holes is 1.01 eV above one group's measured value. This design may miss by another amount.", "quench_ps": 13.8, "barriers_ev": {"electrons": 1.315, "holes": 2.076}, "r2scan_gap_at_one_k_point_ev": 2.834, "largest_force_left_ev_angstrom": 0.074, "structure_from_learned_potential": {"lattice_angstrom": [[9.228, 5.328, 0.0], [-9.228, 5.328, 0.0], [0.0, 0.0, 44.711]], "sites_fractional": [["Si", 0.0013, 0.5043, 0.6134], ["Si", 0.1713, 0.8335, 0.6134], ["Si", 0.0028, 0.004, 0.6136], ["Si", 0.1721, 0.3368, 0.6139], ["Si", 0.3305, 0.6663, 0.6146], ["Si", 0.3348, 0.1658, 0.6115], ["Si", 0.499, 0.5022, 0.6115], ["Si", 0.6729, 0.8302, 0.6144], ["Si", 0.5008, 0.0015, 0.6122], ["Si", 0.6711, 0.3368, 0.61], ["Si", 0.8326, 0.6643, 0.6128], ["Si", 0.8277, 0.1609, 0.6137], ["C", 0.1677, 0.6672, 0.5987], ["C", 0.3344, 0.999, 0.598], ["C", 0.1683, 0.1687, 0.5988], ["C", 0.3331, 0.5029, 0.5985], ["C", 0.503, 0.8327, 0.6013], ["C", 0.5011, 0.3348, 0.5986], ["C", 0.6685, 0.6664, 0.5981], ["C", 0.8343, 0.9993, 0.5993], ["C", 0.6669, 0.1664, 0.5979], ["C", 0.8369, 0.5028, 0.5976], ["C", 0.0018, 0.8344, 0.6008], ["C", 0.9989, 0.3322, 0.6015], ["Si", 0.1669, 0.6667, 0.5567], ["Si", 0.3333, 0.9995, 0.5562], ["Si", 0.1666, 0.1671, 0.5566], ["Si", 0.3329, 0.5008, 0.5566], ["Si", 0.5004, 0.8327, 0.5576], ["Si", 0.4999, 0.3336, 0.5563], ["Si", 0.6671, 0.667, 0.5564], ["Si", 0.8332, 0.9997, 0.5569], ["Si", 0.6669, 0.1662, 0.5561], ["Si", 0.8344, 0.5009, 0.556], ["Si", 0.0004, 0.8336, 0.5573], ["Si", 0.9998, 0.333, 0.5576], ["C", 0.1667, 0.5, 0.5427], ["C", 0.3333, 0.8333, 0.5427], ["C", 0.1667, 1.0, 0.5427], ["C", 0.3333, 0.3333, 0.5427], ["C", 0.5, 0.6667, 0.5427], ["C", 0.5, 0.1667, 0.5427], ["C", 0.6667, 0.5, 0.5427], ["C", 0.8333, 0.8333, 0.5427], ["C", 0.6667, 1.0, 0.5427], ["C", 0.8333, 0.3333, 0.5427], ["C", 0.0, 0.6667, 0.5427], ["C", 0.0, 0.1667, 0.5427], ["Si", 0.1667, 0.5, 0.5003], ["Si", 0.3333, 0.8333, 0.5003], ["Si", 0.1667, 1.0, 0.5003], ["Si", 0.3333, 0.3333, 0.5003], ["Si", 0.5, 0.6667, 0.5003], ["Si", 0.5, 0.1667, 0.5003], ["Si", 0.6667, 0.5, 0.5003], ["Si", 0.8333, 0.8333, 0.5003], ["Si", 0.6667, 1.0, 0.5003], ["Si", 0.8333, 0.3333, 0.5003], ["Si", 0.0, 0.6667, 0.5003], ["Si", 0.0, 0.1667, 0.5003], ["C", 0.1667, 0.6667, 0.4862], ["C", 0.3333, 0.0, 0.4862], ["C", 0.1667, 0.1667, 0.4862], ["C", 0.3333, 0.5, 0.4862], ["C", 0.5, 0.8333, 0.4862], ["C", 0.5, 0.3333, 0.4862], ["C", 0.6667, 0.6667, 0.4862], ["C", 0.8333, 0.0, 0.4862], ["C", 0.6667, 0.1667, 0.4862], ["C", 0.8333, 0.5, 0.4862], ["C", 0.0, 0.8333, 0.4862], ["C", 0.0, 0.3333, 0.4862], ["Si", 0.1667, 0.6667, 0.444], ["Si", 0.3333, 0.0, 0.444], ["Si", 0.1667, 0.1667, 0.444], ["Si", 0.3333, 0.5, 0.444], ["Si", 0.5, 0.8333, 0.444], ["Si", 0.5, 0.3333, 0.444], ["Si", 0.6667, 0.6667, 0.444], ["Si", 0.8333, 0.0, 0.444], ["Si", 0.6667, 0.1667, 0.444], ["Si", 0.8333, 0.5, 0.444], ["Si", 0.0, 0.8333, 0.444], ["Si", 0.0, 0.3333, 0.444], ["C", 1.0, 0.5, 0.43], ["C", 0.1667, 0.8333, 0.43], ["C", 0.0, 0.0, 0.43], ["C", 0.1667, 0.3333, 0.43], ["C", 0.3333, 0.6667, 0.43], ["C", 0.3333, 0.1667, 0.43], ["C", 0.5, 0.5, 0.43], ["C", 0.6667, 0.8333, 0.43], ["C", 0.5, 1.0, 0.43], ["C", 0.6667, 0.3333, 0.43], ["C", 0.8333, 0.6667, 0.43], ["C", 0.8333, 0.1667, 0.43], ["Si", 1.0, 0.5, 0.3877], ["Si", 0.1667, 0.8333, 0.3877], ["Si", 0.0, 0.0, 0.3877], ["Si", 0.1667, 0.3333, 0.3877], ["Si", 0.3333, 0.6667, 0.3877], ["Si", 0.3333, 0.1667, 0.3877], ["Si", 0.5, 0.5, 0.3877], ["Si", 0.6667, 0.8333, 0.3877], ["Si", 0.5, 1.0, 0.3877], ["Si", 0.6667, 0.3333, 0.3877], ["Si", 0.8333, 0.6667, 0.3877], ["Si", 0.8333, 0.1667, 0.3877], ["C", 0.1667, 0.6667, 0.3736], ["C", 0.3333, 0.0, 0.3736], ["C", 0.1667, 0.1667, 0.3736], ["C", 0.3333, 0.5, 0.3736], ["C", 0.5, 0.8333, 0.3736], ["C", 0.5, 0.3333, 0.3736], ["C", 0.6667, 0.6667, 0.3736], ["C", 0.8333, 0.0, 0.3736], ["C", 0.6667, 0.1667, 0.3736], ["C", 0.8333, 0.5, 0.3736], ["C", 0.0, 0.8333, 0.3736], ["C", 0.0, 0.3333, 0.3736], ["H", 0.1667, 0.6667, 0.3496], ["H", 0.3333, 0.0, 0.3496], ["H", 0.1667, 0.1667, 0.3496], ["H", 0.3333, 0.5, 0.3496], ["H", 0.5, 0.8333, 0.3496], ["H", 0.5, 0.3333, 0.3496], ["H", 0.6667, 0.6667, 0.3496], ["H", 0.8333, 0.0, 0.3496], ["H", 0.6667, 0.1667, 0.3496], ["H", 0.8333, 0.5, 0.3496], ["H", 0.0, 0.8333, 0.3496], ["H", 0.0, 0.3333, 0.3496], ["Si", 0.0034, 0.5091, 0.9987], ["Si", 0.1707, 0.84, 0.0011], ["Si", 0.0002, 0.0056, 0.9989], ["Si", 0.168, 0.3332, 0.997], ["Si", 0.3283, 0.6708, 0.9967], ["Si", 0.3347, 0.1653, 0.0007], ["Si", 0.4965, 0.4997, 0.0005], ["Si", 0.6698, 0.8405, 0.0014], ["Si", 0.5027, 0.0049, 0.0006], ["Si", 0.6682, 0.3356, 0.0001], ["Si", 0.8343, 0.6674, 0.9998], ["Si", 0.8323, 0.1701, 0.0002], ["C", 0.1671, 0.6712, 0.0142], ["C", 0.3362, 0.0027, 0.0153], ["C", 0.1684, 0.1685, 0.0134], ["C", 0.3307, 0.5033, 0.0122], ["C", 0.4987, 0.8347, 0.0129], ["C", 0.5003, 0.3347, 0.0139], ["C", 0.6664, 0.6687, 0.0135], ["C", 0.8361, 0.0055, 0.0147], ["C", 0.6677, 0.1702, 0.0148], ["C", 0.8344, 0.5021, 0.0138], ["C", 0.0, 0.8372, 0.0128], ["C", 0.0023, 0.3383, 0.0118], ["Si", 0.1668, 0.6671, 0.0562], ["Si", 0.3339, 0.0004, 0.0569], ["Si", 0.1667, 0.1671, 0.0559], ["Si", 0.3322, 0.5006, 0.0553], ["Si", 0.4989, 0.833, 0.0558], ["Si", 0.5, 0.3334, 0.0563], ["Si", 0.6666, 0.6669, 0.0562], ["Si", 0.8342, 0.0012, 0.0566], ["Si", 0.6668, 0.1673, 0.0566], ["Si", 0.8338, 0.5003, 0.0562], ["Si", 0.9999, 0.8341, 0.0559], ["Si", 0.0008, 0.3346, 0.0553], ["C", 0.1667, 0.5, 0.0703], ["C", 0.3333, 0.8333, 0.0703], ["C", 0.1667, 1.0, 0.0703], ["C", 0.3333, 0.3333, 0.0703], ["C", 0.5, 0.6667, 0.0703], ["C", 0.5, 0.1667, 0.0703], ["C", 0.6667, 0.5, 0.0703], ["C", 0.8333, 0.8333, 0.0703], ["C", 0.6667, 1.0, 0.0703], ["C", 0.8333, 0.3333, 0.0703], ["C", 0.0, 0.6667, 0.0703], ["C", 0.0, 0.1667, 0.0703], ["Si", 0.1667, 0.5, 0.1126], ["Si", 0.3333, 0.8333, 0.1126], ["Si", 0.1667, 1.0, 0.1126], ["Si", 0.3333, 0.3333, 0.1126], ["Si", 0.5, 0.6667, 0.1126], ["Si", 0.5, 0.1667, 0.1126], ["Si", 0.6667, 0.5, 0.1126], ["Si", 0.8333, 0.8333, 0.1126], ["Si", 0.6667, 1.0, 0.1126], ["Si", 0.8333, 0.3333, 0.1126], ["Si", 0.0, 0.6667, 0.1126], ["Si", 0.0, 0.1667, 0.1126], ["C", 0.1667, 0.6667, 0.1267], ["C", 0.3333, 0.0, 0.1267], ["C", 0.1667, 0.1667, 0.1267], ["C", 0.3333, 0.5, 0.1267], ["C", 0.5, 0.8333, 0.1267], ["C", 0.5, 0.3333, 0.1267], ["C", 0.6667, 0.6667, 0.1267], ["C", 0.8333, 0.0, 0.1267], ["C", 0.6667, 0.1667, 0.1267], ["C", 0.8333, 0.5, 0.1267], ["C", 0.0, 0.8333, 0.1267], ["C", 0.0, 0.3333, 0.1267], ["Si", 0.1667, 0.6667, 0.169], ["Si", 0.3333, 0.0, 0.169], ["Si", 0.1667, 0.1667, 0.169], ["Si", 0.3333, 0.5, 0.169], ["Si", 0.5, 0.8333, 0.169], ["Si", 0.5, 0.3333, 0.169], ["Si", 0.6667, 0.6667, 0.169], ["Si", 0.8333, 0.0, 0.169], ["Si", 0.6667, 0.1667, 0.169], ["Si", 0.8333, 0.5, 0.169], ["Si", 0.0, 0.8333, 0.169], ["Si", 0.0, 0.3333, 0.169], ["C", 1.0, 0.5, 0.1829], ["C", 0.1667, 0.8333, 0.1829], ["C", 0.0, 0.0, 0.1829], ["C", 0.1667, 0.3333, 0.1829], ["C", 0.3333, 0.6667, 0.1829], ["C", 0.3333, 0.1667, 0.1829], ["C", 0.5, 0.5, 0.1829], ["C", 0.6667, 0.8333, 0.1829], ["C", 0.5, 1.0, 0.1829], ["C", 0.6667, 0.3333, 0.1829], ["C", 0.8333, 0.6667, 0.1829], ["C", 0.8333, 0.1667, 0.1829], ["Si", 1.0, 0.5, 0.2253], ["Si", 0.1667, 0.8333, 0.2253], ["Si", 0.0, 0.0, 0.2253], ["Si", 0.1667, 0.3333, 0.2253], ["Si", 0.3333, 0.6667, 0.2253], ["Si", 0.3333, 0.1667, 0.2253], ["Si", 0.5, 0.5, 0.2253], ["Si", 0.6667, 0.8333, 0.2253], ["Si", 0.5, 1.0, 0.2253], ["Si", 0.6667, 0.3333, 0.2253], ["Si", 0.8333, 0.6667, 0.2253], ["Si", 0.8333, 0.1667, 0.2253], ["C", 0.1667, 0.6667, 0.2394], ["C", 0.3333, 0.0, 0.2394], ["C", 0.1667, 0.1667, 0.2394], ["C", 0.3333, 0.5, 0.2394], ["C", 0.5, 0.8333, 0.2394], ["C", 0.5, 0.3333, 0.2394], ["C", 0.6667, 0.6667, 0.2394], ["C", 0.8333, 0.0, 0.2394], ["C", 0.6667, 0.1667, 0.2394], ["C", 0.8333, 0.5, 0.2394], ["C", 0.0, 0.8333, 0.2394], ["C", 0.0, 0.3333, 0.2394], ["H", 0.1667, 0.6667, 0.2633], ["H", 0.3333, 0.0, 0.2633], ["H", 0.1667, 0.1667, 0.2633], ["H", 0.3333, 0.5, 0.2633], ["H", 0.5, 0.8333, 0.2633], ["H", 0.5, 0.3333, 0.2633], ["H", 0.6667, 0.6667, 0.2633], ["H", 0.8333, 0.0, 0.2633], ["H", 0.6667, 0.1667, 0.2633], ["H", 0.8333, 0.5, 0.2633], ["H", 0.0, 0.8333, 0.2633], ["H", 0.0, 0.3333, 0.2633], ["Sc", 0.1191, 0.2382, 0.8225], ["O", 0.7896, 0.1313, 0.6505], ["O", 0.2128, 0.6984, 0.7855], ["Al", 0.0941, 0.9271, 0.7825], ["O", 0.3796, 0.996, 0.7491], ["Sc", 0.5198, 0.0771, 0.8331], ["O", 0.6935, 0.341, 0.6463], ["O", 0.2797, 0.8689, 0.9136], ["Al", 0.3592, 0.0081, 0.9412], ["O", 0.9413, 0.7875, 0.8016], ["O", 0.3409, 0.1515, 0.9638], ["O", 0.7723, 0.3194, 0.9113], ["Al", 0.1081, 0.1711, 0.9353], ["O", 0.811, 0.1548, 0.9637], ["Al", 0.5198, 0.3325, 0.707], ["O", 0.0114, 0.5396, 0.9622], ["Al", 0.2658, 0.1396, 0.8754], ["O", 0.7411, 0.8101, 0.9092], ["Sc", 0.3412, 0.7778, 0.7436], ["O", 0.3597, 0.3439, 0.7012], ["Sc", 0.9902, 0.3668, 0.7185], ["O", 0.3598, 0.331, 0.7918], ["O", 0.9519, 0.1098, 0.9135], ["O", 0.3095, 0.6571, 0.6512], ["O", 0.1961, 0.8362, 0.65], ["O", 0.3053, 0.6778, 0.9607], ["O", 0.691, 0.5161, 0.808], ["Al", 0.2175, 0.9452, 0.7269], ["O", 0.5069, 0.1652, 0.9187], ["O", 0.4997, 0.5169, 0.6477], ["O", 0.1825, 0.7479, 0.8503], ["O", 0.264, 0.2071, 0.9123], ["O", 0.1749, 0.5293, 0.7001], ["Sc", 0.953, 0.9123, 0.8404], ["Al", 0.6638, 0.1872, 0.6674], ["Al", 0.142, 0.8017, 0.8838], ["O", 0.7872, 0.5879, 0.7531], ["O", 0.9831, 0.4994, 0.7539], ["O", 0.4961, 0.4923, 0.9636], ["Al", 0.8062, 0.0028, 0.9397], ["O", 0.0908, 0.3028, 0.7491], ["Sc", 0.3477, 0.5215, 0.6812], ["O", 0.5222, 0.5757, 0.8455], ["O", 0.008, 0.1725, 0.7002], ["O", 0.8011, 0.3097, 0.6941], ["Al", 0.9532, 0.6349, 0.7367], ["Sc", 0.7958, 0.0442, 0.8791], ["O", 0.6711, 0.4863, 0.6916], ["Al", 0.8199, 0.5322, 0.8366], ["Sc", 0.8461, 0.9977, 0.6788], ["Sc", 0.0014, 0.0925, 0.7441], ["O", 0.5484, 0.2925, 0.7445], ["O", 0.6768, 0.4079, 0.8602], ["Al", 0.2657, 0.8127, 0.8167], ["Al", 0.3376, 0.0062, 0.6703], ["O", 0.8127, 0.6402, 0.6496], ["O", 0.1536, 0.4271, 0.8024], ["Al", 0.8297, 0.4894, 0.6738], ["Sc", 0.8468, 0.5087, 0.9312], ["O", 0.8266, 0.6572, 0.9629], ["Al", 0.6557, 0.628, 0.6701], ["Sc", 0.5908, 0.1118, 0.7336], ["O", 0.6798, 0.1383, 0.8608], ["Sc", 0.5667, 0.7545, 0.8222], ["Sc", 0.6208, 0.766, 0.7367], ["Al", 0.6706, 0.1688, 0.939], ["O", 0.2692, 0.8237, 0.7035], ["O", 0.6402, 0.5115, 0.9139], ["Sc", 0.3841, 0.1669, 0.7749], ["O", 0.6875, 0.8535, 0.9648], ["O", 0.3995, 0.6278, 0.7506], ["O", 0.8738, 0.6932, 0.8576], ["O", 0.992, 0.0201, 0.962], ["O", 0.3299, 0.151, 0.6477], ["O", 0.0338, 0.6569, 0.9107], ["Al", 0.772, 0.6713, 0.7856], ["O", 0.8291, 0.9169, 0.7218], ["O", 0.7347, 0.855, 0.8493], ["O", 0.1706, 0.3165, 0.9608], ["O", 0.4405, 0.1647, 0.863], ["O", 0.6629, 0.7504, 0.783], ["O", 0.6818, 0.0307, 0.9171], ["O", 0.6988, 0.8182, 0.6509], ["O", 0.2567, 0.9714, 0.8038], ["O", 0.5544, 0.6584, 0.6979], ["O", 0.5121, 0.1599, 0.6928], ["O", 0.2108, 0.0245, 0.6942], ["Sc", 0.7384, 0.3782, 0.7752], ["O", 0.5562, 0.2272, 0.8029], ["Al", 0.0646, 0.5214, 0.7909], ["Sc", 0.6898, 0.6586, 0.8765], ["O", 0.0359, 0.0541, 0.7967], ["O", 0.4571, 0.8709, 0.8205], ["O", 0.5015, 0.0231, 0.6492], ["O", 0.1795, 0.0684, 0.7511], ["O", 0.9988, 0.5274, 0.6499], ["Sc", 0.6672, 0.6743, 0.9431], ["Al", 0.1699, 0.7057, 0.9411], ["Al", 0.1548, 0.6668, 0.6771], ["O", 0.1971, 0.3461, 0.6501], ["O", 0.5554, 0.9071, 0.7321], ["O", 0.5073, 0.0222, 0.9638], ["O", 0.0046, 0.0216, 0.6504], ["O", 0.1925, 0.8573, 0.9645], ["O", 0.7633, 0.2216, 0.757], ["Al", 0.629, 0.2491, 0.8834], ["O", 0.0772, 0.8088, 0.749], ["O", 0.1237, 0.9572, 0.8718], ["Sc", 0.1865, 0.1851, 0.6773], ["O", 0.9089, 0.4738, 0.812], ["Sc", 0.4909, 0.3741, 0.8323], ["Sc", 0.2809, 0.4328, 0.7677], ["Sc", 0.4678, 0.3274, 0.9348], ["O", 0.2785, 0.2682, 0.8491], ["O", 0.9751, 0.6155, 0.6985], ["O", 0.9707, 0.1103, 0.851], ["O", 0.6714, 0.3304, 0.963]]}, "structure_after_r2scan": {"lattice_angstrom": [[9.228, 5.328, 0.0], [-9.228, 5.328, 0.0], [0.0, 0.0, 44.711]], "sites_fractional": [["Si", 0.0001, 0.5014, 0.6135], ["Si", 0.1695, 0.8306, 0.6133], ["Si", 0.0016, 0.0011, 0.6135], ["Si", 0.1713, 0.3343, 0.6139], ["Si", 0.3293, 0.6637, 0.6146], ["Si", 0.3334, 0.1623, 0.6118], ["Si", 0.4982, 0.4995, 0.6115], ["Si", 0.6714, 0.8274, 0.6145], ["Si", 0.4993, 0.9988, 0.6125], ["Si", 0.6703, 0.334, 0.6104], ["Si", 0.8313, 0.6614, 0.613], ["Si", 0.8264, 0.1583, 0.6138], ["C", 0.1663, 0.6646, 0.5987], ["C", 0.3332, 0.9963, 0.598], ["C", 0.1677, 0.1663, 0.5989], ["C", 0.3325, 0.5006, 0.5986], ["C", 0.5018, 0.8306, 0.6015], ["C", 0.5002, 0.3321, 0.599], ["C", 0.6675, 0.6638, 0.5982], ["C", 0.8332, 0.997, 0.5994], ["C", 0.6656, 0.164, 0.5981], ["C", 0.8356, 0.5001, 0.5978], ["C", 0.0005, 0.8317, 0.6009], ["C", 0.9981, 0.3299, 0.6017], ["Si", 0.1666, 0.6662, 0.5568], ["Si", 0.3331, 0.999, 0.5563], ["Si", 0.1666, 0.1667, 0.5568], ["Si", 0.3328, 0.5004, 0.5567], ["Si", 0.5003, 0.8324, 0.5576], ["Si", 0.4998, 0.3331, 0.5565], ["Si", 0.667, 0.6665, 0.5565], ["Si", 0.8331, 0.9994, 0.557], ["Si", 0.6665, 0.1658, 0.5562], ["Si", 0.8341, 0.5006, 0.5562], ["Si", 0.0, 0.833, 0.5574], ["Si", 0.9995, 0.3325, 0.5577], ["C", 0.1667, 0.5, 0.5427], ["C", 0.3333, 0.8333, 0.5427], ["C", 0.1667, 1.0, 0.5427], ["C", 0.3333, 0.3333, 0.5427], ["C", 0.5, 0.6667, 0.5427], ["C", 0.5, 0.1667, 0.5427], ["C", 0.6667, 0.5, 0.5427], ["C", 0.8333, 0.8333, 0.5427], ["C", 0.6667, 1.0, 0.5427], ["C", 0.8333, 0.3333, 0.5427], ["C", 0.0, 0.6667, 0.5427], ["C", 0.0, 0.1667, 0.5427], ["Si", 0.1667, 0.5, 0.5003], ["Si", 0.3333, 0.8333, 0.5003], ["Si", 0.1667, 1.0, 0.5003], ["Si", 0.3333, 0.3333, 0.5003], ["Si", 0.5, 0.6667, 0.5003], ["Si", 0.5, 0.1667, 0.5003], ["Si", 0.6667, 0.5, 0.5003], ["Si", 0.8333, 0.8333, 0.5003], ["Si", 0.6667, 1.0, 0.5003], ["Si", 0.8333, 0.3333, 0.5003], ["Si", 0.0, 0.6667, 0.5003], ["Si", 0.0, 0.1667, 0.5003], ["C", 0.1667, 0.6667, 0.4862], ["C", 0.3333, 0.0, 0.4862], ["C", 0.1667, 0.1667, 0.4862], ["C", 0.3333, 0.5, 0.4862], ["C", 0.5, 0.8333, 0.4862], ["C", 0.5, 0.3333, 0.4862], ["C", 0.6667, 0.6667, 0.4862], ["C", 0.8333, 0.0, 0.4862], ["C", 0.6667, 0.1667, 0.4862], ["C", 0.8333, 0.5, 0.4862], ["C", 0.0, 0.8333, 0.4862], ["C", 0.0, 0.3333, 0.4862], ["Si", 0.1667, 0.6667, 0.444], ["Si", 0.3333, 0.0, 0.444], ["Si", 0.1667, 0.1667, 0.444], ["Si", 0.3333, 0.5, 0.444], ["Si", 0.5, 0.8333, 0.444], ["Si", 0.5, 0.3333, 0.444], ["Si", 0.6667, 0.6667, 0.444], ["Si", 0.8333, 0.0, 0.444], ["Si", 0.6667, 0.1667, 0.444], ["Si", 0.8333, 0.5, 0.444], ["Si", 0.0, 0.8333, 0.444], ["Si", 0.0, 0.3333, 0.444], ["C", 1.0, 0.5, 0.43], ["C", 0.1667, 0.8333, 0.43], ["C", 0.0, 0.0, 0.43], ["C", 0.1667, 0.3333, 0.43], ["C", 0.3333, 0.6667, 0.43], ["C", 0.3333, 0.1667, 0.43], ["C", 0.5, 0.5, 0.43], ["C", 0.6667, 0.8333, 0.43], ["C", 0.5, 1.0, 0.43], ["C", 0.6667, 0.3333, 0.43], ["C", 0.8333, 0.6667, 0.43], ["C", 0.8333, 0.1667, 0.43], ["Si", 1.0, 0.5, 0.3877], ["Si", 0.1667, 0.8333, 0.3877], ["Si", 0.0, 0.0, 0.3877], ["Si", 0.1667, 0.3333, 0.3877], ["Si", 0.3333, 0.6667, 0.3877], ["Si", 0.3333, 0.1667, 0.3877], ["Si", 0.5, 0.5, 0.3877], ["Si", 0.6667, 0.8333, 0.3877], ["Si", 0.5, 1.0, 0.3877], ["Si", 0.6667, 0.3333, 0.3877], ["Si", 0.8333, 0.6667, 0.3877], ["Si", 0.8333, 0.1667, 0.3877], ["C", 0.1667, 0.6667, 0.3736], ["C", 0.3333, 0.0, 0.3736], ["C", 0.1667, 0.1667, 0.3736], ["C", 0.3333, 0.5, 0.3736], ["C", 0.5, 0.8333, 0.3736], ["C", 0.5, 0.3333, 0.3736], ["C", 0.6667, 0.6667, 0.3736], ["C", 0.8333, 0.0, 0.3736], ["C", 0.6667, 0.1667, 0.3736], ["C", 0.8333, 0.5, 0.3736], ["C", 0.0, 0.8333, 0.3736], ["C", 0.0, 0.3333, 0.3736], ["H", 0.1667, 0.6667, 0.3496], ["H", 0.3333, 0.0, 0.3496], ["H", 0.1667, 0.1667, 0.3496], ["H", 0.3333, 0.5, 0.3496], ["H", 0.5, 0.8333, 0.3496], ["H", 0.5, 0.3333, 0.3496], ["H", 0.6667, 0.6667, 0.3496], ["H", 0.8333, 0.0, 0.3496], ["H", 0.6667, 0.1667, 0.3496], ["H", 0.8333, 0.5, 0.3496], ["H", 0.0, 0.8333, 0.3496], ["H", 0.0, 0.3333, 0.3496], ["Si", 0.0021, 0.507, 0.9991], ["Si", 0.1694, 0.8382, 0.0014], ["Si", 0.9989, 0.0041, 0.9993], ["Si", 0.1667, 0.3314, 0.9973], ["Si", 0.3271, 0.6688, 0.9971], ["Si", 0.3332, 0.1636, 0.0011], ["Si", 0.4955, 0.4988, 0.0005], ["Si", 0.6688, 0.8391, 0.0015], ["Si", 0.5014, 0.0032, 0.001], ["Si", 0.667, 0.3343, 0.0003], ["Si", 0.8331, 0.6661, 0.9997], ["Si", 0.831, 0.169, 0.0008], ["C", 0.166, 0.6698, 0.0145], ["C", 0.335, 0.0011, 0.0155], ["C", 0.1672, 0.167, 0.0136], ["C", 0.3298, 0.5017, 0.0123], ["C", 0.498, 0.8333, 0.013], ["C", 0.4994, 0.3338, 0.0139], ["C", 0.6657, 0.6677, 0.0135], ["C", 0.8347, 0.0042, 0.0149], ["C", 0.6665, 0.1691, 0.015], ["C", 0.8332, 0.5008, 0.0139], ["C", 0.9989, 0.8357, 0.0129], ["C", 0.0014, 0.3368, 0.012], ["Si", 0.1667, 0.6668, 0.0562], ["Si", 0.3337, 0.0001, 0.057], ["Si", 0.1666, 0.1667, 0.056], ["Si", 0.332, 0.5003, 0.0553], ["Si", 0.4988, 0.8327, 0.0558], ["Si", 0.4998, 0.3332, 0.0563], ["Si", 0.6664, 0.6666, 0.0561], ["Si", 0.8339, 0.001, 0.0566], ["Si", 0.6666, 0.1671, 0.0567], ["Si", 0.8335, 0.5, 0.0561], ["Si", 0.9996, 0.8337, 0.0559], ["Si", 0.0007, 0.3343, 0.0554], ["C", 0.1667, 0.5, 0.0703], ["C", 0.3333, 0.8333, 0.0703], ["C", 0.1667, 1.0, 0.0703], ["C", 0.3333, 0.3333, 0.0703], ["C", 0.5, 0.6667, 0.0703], ["C", 0.5, 0.1667, 0.0703], ["C", 0.6667, 0.5, 0.0703], ["C", 0.8333, 0.8333, 0.0703], ["C", 0.6667, 1.0, 0.0703], ["C", 0.8333, 0.3333, 0.0703], ["C", 0.0, 0.6667, 0.0703], ["C", 0.0, 0.1667, 0.0703], ["Si", 0.1667, 0.5, 0.1126], ["Si", 0.3333, 0.8333, 0.1126], ["Si", 0.1667, 1.0, 0.1126], ["Si", 0.3333, 0.3333, 0.1126], ["Si", 0.5, 0.6667, 0.1126], ["Si", 0.5, 0.1667, 0.1126], ["Si", 0.6667, 0.5, 0.1126], ["Si", 0.8333, 0.8333, 0.1126], ["Si", 0.6667, 1.0, 0.1126], ["Si", 0.8333, 0.3333, 0.1126], ["Si", 0.0, 0.6667, 0.1126], ["Si", 0.0, 0.1667, 0.1126], ["C", 0.1667, 0.6667, 0.1267], ["C", 0.3333, 0.0, 0.1267], ["C", 0.1667, 0.1667, 0.1267], ["C", 0.3333, 0.5, 0.1267], ["C", 0.5, 0.8333, 0.1267], ["C", 0.5, 0.3333, 0.1267], ["C", 0.6667, 0.6667, 0.1267], ["C", 0.8333, 0.0, 0.1267], ["C", 0.6667, 0.1667, 0.1267], ["C", 0.8333, 0.5, 0.1267], ["C", 0.0, 0.8333, 0.1267], ["C", 0.0, 0.3333, 0.1267], ["Si", 0.1667, 0.6667, 0.169], ["Si", 0.3333, 0.0, 0.169], ["Si", 0.1667, 0.1667, 0.169], ["Si", 0.3333, 0.5, 0.169], ["Si", 0.5, 0.8333, 0.169], ["Si", 0.5, 0.3333, 0.169], ["Si", 0.6667, 0.6667, 0.169], ["Si", 0.8333, 0.0, 0.169], ["Si", 0.6667, 0.1667, 0.169], ["Si", 0.8333, 0.5, 0.169], ["Si", 0.0, 0.8333, 0.169], ["Si", 0.0, 0.3333, 0.169], ["C", 1.0, 0.5, 0.1829], ["C", 0.1667, 0.8333, 0.1829], ["C", 0.0, 0.0, 0.1829], ["C", 0.1667, 0.3333, 0.1829], ["C", 0.3333, 0.6667, 0.1829], ["C", 0.3333, 0.1667, 0.1829], ["C", 0.5, 0.5, 0.1829], ["C", 0.6667, 0.8333, 0.1829], ["C", 0.5, 1.0, 0.1829], ["C", 0.6667, 0.3333, 0.1829], ["C", 0.8333, 0.6667, 0.1829], ["C", 0.8333, 0.1667, 0.1829], ["Si", 1.0, 0.5, 0.2253], ["Si", 0.1667, 0.8333, 0.2253], ["Si", 0.0, 0.0, 0.2253], ["Si", 0.1667, 0.3333, 0.2253], ["Si", 0.3333, 0.6667, 0.2253], ["Si", 0.3333, 0.1667, 0.2253], ["Si", 0.5, 0.5, 0.2253], ["Si", 0.6667, 0.8333, 0.2253], ["Si", 0.5, 1.0, 0.2253], ["Si", 0.6667, 0.3333, 0.2253], ["Si", 0.8333, 0.6667, 0.2253], ["Si", 0.8333, 0.1667, 0.2253], ["C", 0.1667, 0.6667, 0.2394], ["C", 0.3333, 0.0, 0.2394], ["C", 0.1667, 0.1667, 0.2394], ["C", 0.3333, 0.5, 0.2394], ["C", 0.5, 0.8333, 0.2394], ["C", 0.5, 0.3333, 0.2394], ["C", 0.6667, 0.6667, 0.2394], ["C", 0.8333, 0.0, 0.2394], ["C", 0.6667, 0.1667, 0.2394], ["C", 0.8333, 0.5, 0.2394], ["C", 0.0, 0.8333, 0.2394], ["C", 0.0, 0.3333, 0.2394], ["H", 0.1667, 0.6667, 0.2633], ["H", 0.3333, 0.0, 0.2633], ["H", 0.1667, 0.1667, 0.2633], ["H", 0.3333, 0.5, 0.2633], ["H", 0.5, 0.8333, 0.2633], ["H", 0.5, 0.3333, 0.2633], ["H", 0.6667, 0.6667, 0.2633], ["H", 0.8333, 0.0, 0.2633], ["H", 0.6667, 0.1667, 0.2633], ["H", 0.8333, 0.5, 0.2633], ["H", 0.0, 0.8333, 0.2633], ["H", 0.0, 0.3333, 0.2633], ["Sc", 0.1128, 0.228, 0.8243], ["O", 0.7871, 0.127, 0.6506], ["O", 0.2056, 0.6829, 0.7864], ["Al", 0.0897, 0.9144, 0.7836], ["O", 0.3724, 0.9877, 0.7495], ["Sc", 0.5119, 0.0669, 0.8334], ["O", 0.6944, 0.337, 0.6467], ["O", 0.28, 0.8653, 0.9143], ["Al", 0.3564, 0.0044, 0.9418], ["O", 0.935, 0.7747, 0.8017], ["O", 0.3396, 0.1489, 0.9642], ["O", 0.7687, 0.3151, 0.9114], ["Al", 0.1057, 0.1675, 0.9358], ["O", 0.8093, 0.1549, 0.9642], ["Al", 0.5161, 0.3264, 0.7074], ["O", 0.0095, 0.5368, 0.9625], ["Al", 0.2613, 0.1304, 0.8765], ["O", 0.7352, 0.8051, 0.9081], ["Sc", 0.3318, 0.7661, 0.7436], ["O", 0.3572, 0.3387, 0.701], ["Sc", 0.994, 0.3631, 0.7172], ["O", 0.3477, 0.32, 0.7926], ["O", 0.9495, 0.1068, 0.9142], ["O", 0.3071, 0.6528, 0.6512], ["O", 0.1932, 0.8317, 0.65], ["O", 0.304, 0.6737, 0.9611], ["O", 0.6815, 0.5086, 0.8082], ["Al", 0.2113, 0.9357, 0.7273], ["O", 0.504, 0.1616, 0.9192], ["O", 0.4993, 0.5138, 0.6478], ["O", 0.1836, 0.7414, 0.8514], ["O", 0.2611, 0.2009, 0.9131], ["O", 0.178, 0.5293, 0.7005], ["Sc", 0.9486, 0.9041, 0.8408], ["Al", 0.6608, 0.1824, 0.6679], ["Al", 0.1433, 0.7968, 0.8846], ["O", 0.7834, 0.5776, 0.7534], ["O", 0.9783, 0.4856, 0.7537], ["O", 0.4955, 0.4921, 0.9637], ["Al", 0.8073, 0.0061, 0.941], ["O", 0.0852, 0.2934, 0.7489], ["Sc", 0.3477, 0.5169, 0.6807], ["O", 0.5144, 0.568, 0.8453], ["O", 0.0073, 0.1672, 0.6997], ["O", 0.7991, 0.3014, 0.6949], ["Al", 0.9492, 0.6223, 0.7372], ["Sc", 0.7874, 0.0312, 0.8801], ["O", 0.669, 0.4796, 0.692], ["Al", 0.8102, 0.5237, 0.8367], ["Sc", 0.8428, 0.9928, 0.6779], ["Sc", 0.9969, 0.0842, 0.7426], ["O", 0.5386, 0.2843, 0.7452], ["O", 0.668, 0.3981, 0.8602], ["Al", 0.2616, 0.8001, 0.8171], ["Al", 0.3334, 0.9979, 0.671], ["O", 0.8111, 0.6358, 0.6499], ["O", 0.1395, 0.4113, 0.8029], ["Al", 0.8281, 0.4847, 0.6738], ["Sc", 0.8447, 0.5045, 0.9316], ["O", 0.8238, 0.6547, 0.9628], ["Al", 0.6543, 0.6219, 0.6704], ["Sc", 0.5821, 0.1016, 0.7342], ["O", 0.6716, 0.1267, 0.8614], ["Sc", 0.5628, 0.747, 0.8218], ["Sc", 0.6141, 0.759, 0.737], ["Al", 0.6672, 0.1659, 0.9395], ["O", 0.2684, 0.8211, 0.7027], ["O", 0.6382, 0.5078, 0.9142], ["Sc", 0.3742, 0.1569, 0.7756], ["O", 0.6876, 0.8512, 0.9648], ["O", 0.3944, 0.6199, 0.7514], ["O", 0.8649, 0.6843, 0.8577], ["O", 0.9893, 0.018, 0.9625], ["O", 0.3267, 0.1437, 0.648], ["O", 0.0337, 0.6528, 0.9113], ["Al", 0.7666, 0.6622, 0.7855], ["O", 0.8221, 0.9136, 0.7211], ["O", 0.728, 0.8464, 0.8491], ["O", 0.1684, 0.3132, 0.9612], ["O", 0.4338, 0.153, 0.8639], ["O", 0.6615, 0.7452, 0.7825], ["O", 0.6792, 0.0271, 0.9182], ["O", 0.6968, 0.8141, 0.6509], ["O", 0.2537, 0.9586, 0.8043], ["O", 0.5525, 0.652, 0.6981], ["O", 0.5093, 0.1551, 0.6933], ["O", 0.2083, 0.0204, 0.695], ["Sc", 0.7241, 0.3666, 0.7762], ["O", 0.5431, 0.2212, 0.8042], ["Al", 0.0533, 0.5075, 0.7913], ["Sc", 0.6815, 0.6516, 0.8762], ["O", 0.0394, 0.0421, 0.8004], ["O", 0.4535, 0.8621, 0.8203], ["O", 0.4994, 0.0192, 0.6496], ["O", 0.167, 0.0533, 0.752], ["O", 0.9975, 0.5232, 0.6501], ["Sc", 0.6653, 0.6728, 0.9426], ["Al", 0.1689, 0.7017, 0.9417], ["Al", 0.1546, 0.6633, 0.6765], ["O", 0.1963, 0.3427, 0.6502], ["O", 0.5447, 0.8965, 0.7325], ["O", 0.5056, 0.0207, 0.9642], ["O", 0.0036, 0.0175, 0.6503], ["O", 0.1913, 0.854, 0.9648], ["O", 0.7431, 0.2051, 0.7606], ["Al", 0.6238, 0.241, 0.8836], ["O", 0.0771, 0.7951, 0.7496], ["O", 0.1199, 0.9483, 0.8729], ["Sc", 0.186, 0.1795, 0.6767], ["O", 0.8983, 0.4643, 0.8121], ["Sc", 0.4818, 0.3643, 0.8326], ["Sc", 0.2717, 0.4246, 0.7689], ["Sc", 0.4668, 0.3246, 0.9355], ["O", 0.2739, 0.2603, 0.8507], ["O", 0.9733, 0.6074, 0.6989], ["O", 0.9636, 0.0993, 0.8526], ["O", 0.6693, 0.3284, 0.9631]]}, "definitions": "The barrier for holes is the channel's valence edge less the insulator's, and that for electrons is the insulator's conduction edge less the channel's. By our own rule, the glass's valence edge passes over one filled level for every 20 anions, which in oxides usually puts it 0.2 to 0.7 eV under the highest, and with nitrogen can put it further. Its conduction edge passes over up to as many empty levels that are spread over fewer than ten atoms.", "notes_on_the_results": {"known_limit": "Against 12 measured cases on GaN and SiC, ten of this method's conduction edges were within about 0.8 eV, as often high as low. MgO's was about 3 eV too low, and that of an oxide of Al and Ti 1.5 eV too high. So a change in the barrier for electrons between insulators was no better than predicting none. "}, "run_times": ["r²SCAN and HSE06 on the channel's crystal (8 atoms): 8 s on 16 vCPUs (Intel Xeon).", "melt, quench and vibrations of the glass with PET-MAD, 6 runs (115 atoms): 2,733 to 3,621 s each on 4 vCPUs (AMD EPYC).", "r²SCAN relaxation of the glass in the DFT code, 6 runs (115 atoms): 91 to 997 s each on 16 vCPUs (AMD EPYC, Intel Xeon).", "levels of the glass in the DFT code, once with HSE06 and twice with dielectric-dependent PBE0, 6 runs (115 atoms): 231 to 349 s each on 16 vCPUs (AMD EPYC, Intel Xeon).", "melt and quench of the insulator on the channel with PET-MAD, 10 runs (285 atoms): 828 to 1,966 s each on 16 vCPUs (AMD EPYC, Intel Xeon).", "r²SCAN relaxation of the stack in the DFT code, 10 runs (381 atoms): 165 to 398 s each on 16 vCPUs (AMD EPYC)."]}